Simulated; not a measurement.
{"material": "NiAs₂ on AlN(0001)", "family": "contacts to nitride semiconductors", "design": {"semiconductor": "AlN", "face": "(0001)", "contact": "NiAs2"}, "name": "NiAs₂ on AlN(0001)", "semiconductor": "AlN", "semiconductor_face": "(0001)", "contact": "NiAs2", "contact_structure": "relaxed from COD 9012572", "contact_space_group": "Pnnm", "spin": "none, so any magnetic order is left out", "terminating_element": null, "segregated_element": null, "method": "Periodic cells of alternating semiconductor and contact, each with two interfaces and its own orientation of the contact, which takes the strain. The learned potential PET-MAD chose each cell's endings and arrangement. Our DFT code then relaxed all but the semiconductor's middle in r²SCAN (PAW, 480 eV). A barrier joins r²SCAN's Fermi level to the bulk's HSE06 band edges through the electrostatic potential in that middle, with spin–orbit coupling in the valence edge. It is the named face's, and the interface energy is the mean of that face's and the opposite one's. The interface energy is against the bulk semiconductor and the strained contact, whose strain energy is the learned potential's, at the chemical potentials given, which are in the middle of any range that is left free, and against the pure element for any added atoms. That with no reservoir has each cell at the potentials that favour it least, of those that the two crystals allow. A relaxation has settled once its forces are under 0.12 eV/Å and the next step promises under 0.03 eV, or once they are under 0.35 eV/Å and two steps have gained under 0.03 eV.", "check_against_measurements": {"summary": "This method failed its comparison with measurements on such contacts. Against published electron barriers of 13 contacts on GaN and AlN, it was 1.16 eV off (root mean square), though studies of n-type and p-type layers differ by more than that among themselves. Within one study, the difference between two contacts was 1.00 eV off, which is worse than the 0.42 eV of predicting none. AlGaN₂, BN, most compounds and interface energies are unchecked. That comparison came before the search was made to favour stoichiometric faces, and a rerun of most of its cases was still worse than predicting none. The calculated gaps of GaN and AlN are 3.15 and 5.61 eV, against a measured 3.43 (Liu et al., MRS Proceedings) and 6.02 (Physical Review B 82, 075208, 2010). So these values are this method's, and aren't known to be a real contact's.", "properties": {}}, "notes": ["on this polar face the barrier is rough, as the potential's slope in the semiconductor's middle is followed in a straight line to the face", "arsenic's chemical potential is against its layers as r²SCAN relaxed them, which lie much further apart than in grey arsenic", "every interface is clean and at 0 K; the search lets the outer 3 to 4 Å of each crystal mix, which for a reactive metal can take up most or all of the contact, as that may be only 11 Å thick", "the search is short and can miss the lowest arrangement, and the barriers have no image lowering or band bending", "the k-mesh is shifted to leave out the zone's centre, so states at a band's very edge aren't sampled; a negative barrier means that the Fermi level lies in the band, and its size is rough", "VASP supplied the band edges' small steps from the k-mesh to the true extrema, and the spin–orbit shift", "in choosing the cells, any more or less N than a stoichiometric face has was priced at whichever end of the semiconductor's range of chemical potentials favours it least", "the search could add or remove outer atoms, so the element that meets the contact needn't be the one that usually ends this face"], "electron_barrier_eV": 2.11, "hole_barrier_eV": 3.5, "hse06_band_gap_eV": 5.61, "interface_energy_J_per_m2": 2.01, "interface_energy_with_no_reservoir_J_per_m2": 2.07, "values_are": "means over the cells", "cells_without_a_result": 0, "barrier_standard_error_eV": 0.19, "barrier_standard_error_is": "from these cells' scatter", "chemical_potentials_against_the_elements_eV": {"Al": -1.63, "N": -1.63, "Ni": -0.42, "As": -0.21}, "cells": [{"contact_face": "(101)", "contact_strains_percent": [4.7, -6.8], "area_angstrom2": 33.4, "formula": "Al36As19N36Ni10", "electron_barrier_eV": 2.25, "hole_barrier_eV": 3.35, "interface_energy_J_per_m2": 1.84, "rough_electron_barrier_at_the_opposite_face_eV": 2.82, "k_mesh": [6, 4, 1], "largest_force_eV_per_angstrom": 0.099, "relaxation_settled": true, "thickest_mixed_layer_angstrom": 0.0, "contact_atoms": 29, "contact_atoms_over_3.6_angstrom_from_the_semiconductors": 19, "structure_from_the_learned_potential": {"lattice_angstrom": [[0.0, 5.38, 0.0], [-6.212, 0.0, 0.0], [-2.324, 1.819, 36.829]], "species": ["As", "As", "As", "Ni", "Ni", "As", "As", "N", "N", "N", "N", "Al", "Al", "Al", "Al", "N", "N", "N", "N", "Al", "Al", "Al", "Al", "N", "N", "N", "N", "Al", "Al", "Al", "Al", "N", "N", "N", "N", "Al", "Al", "Al", "Al", "N", "N", "N", "N", "Al", "Al", "Al", "Al", "N", "N", "N", "N", "Al", "Al", "Al", "Al", "N", "N", "N", "N", "Al", "Al", "Al", "Al", "N", "N", "N", "N", "Al", "Al", "Al", "Al", "N", "N", "N", "N", "Al", "Al", "Al", "Al", "As", "As", "Ni", "Ni", "As", "As", "As", "As", "Ni", "Ni", "As", "As", "As", "As", "Ni", "Ni", "As", "As", "As", "As", "Ni", "Ni"], "cartesian_positions_angstrom": [[-0.795, 0.496, -14.552], [-3.872, 1.858, -14.552], [-4.951, 4.384, -12.999], [-4.081, 2.37, -12.268], [-0.594, 0.199, -12.24], [-1.605, 2.532, -12.115], [-2.985, 0.267, -12.032], [-4.618, 2.67, -10.314], [-0.049, 0.0, -10.305], [-1.544, 2.685, -10.204], [-3.117, 0.006, -10.164], [-4.722, 4.449, -9.726], [-6.152, 1.766, -9.714], [-1.528, 4.496, -9.63], [-3.135, 1.826, -9.596], [-4.67, 4.48, -7.807], [-6.202, 1.795, -7.798], [-1.556, 4.476, -7.758], [-3.102, 1.796, -7.736], [-6.209, 0.005, -7.178], [-4.666, 2.697, -7.168], [-3.119, 5.369, -7.169], [-1.538, 2.683, -7.158], [-3.111, 5.375, -5.277], [-4.662, 2.692, -5.275], [0.001, 0.001, -5.282], [-1.548, 2.687, -5.27], [-4.662, 4.483, -4.674], [0.002, 1.791, -4.674], [-1.553, 4.483, -4.679], [-3.107, 1.792, -4.68], [-4.659, 4.483, -2.781], [0.0, 1.793, -2.781], [-1.553, 4.483, -2.781], [-3.106, 1.793, -2.781], [-3.106, 5.38, -2.193], [-4.659, 2.69, -2.193], [0.0, 0.0, -2.193], [-1.553, 2.69, -2.193], [-3.106, 5.38, -0.294], [-4.659, 2.69, -0.294], [0.0, 0.0, -0.294], [-1.553, 2.69, -0.294], [-4.659, 4.483, 0.294], [0.0, 1.793, 0.294], [-1.553, 4.483, 0.294], [-3.106, 1.793, 0.294], [-4.659, 4.483, 2.193], [0.0, 1.793, 2.193], [-1.553, 4.483, 2.193], [-3.106, 1.793, 2.193], [-3.106, 5.38, 2.781], [-4.659, 2.69, 2.781], [0.0, 0.0, 2.781], [-1.553, 2.69, 2.781], [-3.1, 5.382, 4.698], [-4.661, 2.688, 4.688], [-0.002, 0.002, 4.691], [-1.554, 2.688, 4.692], [-4.659, 4.482, 5.249], [-0.002, 1.795, 5.263], [-1.547, 4.478, 5.266], [-3.109, 1.799, 5.263], [-4.655, 4.484, 7.154], [-0.004, 1.797, 7.184], [-3.116, 1.804, 7.187], [-1.538, 4.472, 7.192], [-3.105, 5.378, 7.702], [-6.191, 0.004, 7.732], [-4.674, 2.708, 7.746], [-1.557, 2.675, 7.757], [-3.088, -0.0, 9.601], [-6.168, 5.377, 9.648], [-4.702, 2.731, 9.686], [-1.583, 2.653, 9.73], [-1.532, 4.486, 10.141], [-3.184, 1.767, 10.202], [-4.608, 4.518, 10.269], [-0.009, 1.761, 10.319], [-4.61, 0.941, 12.376], [-1.563, 4.928, 12.52], [-0.596, 1.565, 12.991], [-3.799, 4.307, 13.02], [-2.847, 2.288, 13.471], [-5.989, 3.603, 13.516], [-0.53, 0.955, 15.309], [-3.639, 4.94, 15.315], [-2.764, 1.603, 15.86], [-5.874, 4.285, 15.861], [-5.006, 2.245, 16.475], [-1.906, 3.642, 16.464], [-2.682, 0.961, 18.162], [-5.797, 4.95, 18.143], [-4.926, 1.601, 18.768], [-1.823, 4.293, 18.754], [-0.958, 2.255, 19.36], [-4.066, 3.646, 19.286], [-4.857, 0.956, 21.113], [-1.775, 4.931, 21.074], [-0.906, 1.614, 21.63], [-4.019, 4.28, 21.522]]}, "structure_relaxed_in_r2scan": {"lattice_angstrom": [[0.0, 5.38, 0.0], [-6.212, 0.0, 0.0], [-2.45, 1.791, 36.863]], "species": ["As", "As", "As", "Ni", "Ni", "As", "As", "N", "N", "N", "N", "Al", "Al", "Al", "Al", "N", "N", "N", "N", "Al", "Al", "Al", "Al", "N", "N", "N", "N", "Al", "Al", "Al", "Al", "N", "N", "N", "N", "Al", "Al", "Al", "Al", "N", "N", "N", "N", "Al", "Al", "Al", "Al", "N", "N", "N", "N", "Al", "Al", "Al", "Al", "N", "N", "N", "N", "Al", "Al", "Al", "Al", "N", "N", "N", "N", "Al", "Al", "Al", "Al", "N", "N", "N", "N", "Al", "Al", "Al", "Al", "As", "As", "Ni", "Ni", "As", "As", "As", "As", "Ni", "Ni", "As", "As", "As", "As", "Ni", "Ni", "As", "As", "As", "As", "Ni", "Ni"], "cartesian_positions_angstrom": [[-0.7, 0.496, -14.544], [-3.758, 1.904, -14.578], [-4.84, 4.435, -13.011], [-3.987, 2.387, -12.27], [-0.616, -0.004, -12.248], [-1.565, 2.746, -12.119], [-2.951, 0.274, -12.015], [-4.615, 2.668, -10.296], [-0.059, -0.014, -10.272], [-1.54, 2.695, -10.18], [-3.127, 0.003, -10.139], [-4.731, 4.446, -9.725], [-6.154, 1.759, -9.729], [-1.537, 4.498, -9.614], [-3.131, 1.825, -9.603], [-4.67, 4.478, -7.787], [-6.204, 1.793, -7.788], [-1.562, 4.475, -7.733], [-3.099, 1.794, -7.727], [-6.211, 0.005, -7.184], [-4.666, 2.695, -7.176], [-3.121, 5.37, -7.168], [-1.537, 2.681, -7.159], [-3.113, 5.378, -5.267], [-4.662, 2.692, -5.272], [0.002, 0.0, -5.276], [-1.546, 2.687, -5.261], [-4.662, 4.482, -4.68], [0.003, 1.789, -4.68], [-1.554, 4.484, -4.687], [-3.107, 1.794, -4.686], [-4.659, 4.483, -2.781], [0.0, 1.793, -2.781], [-1.553, 4.483, -2.781], [-3.106, 1.793, -2.781], [-3.106, 5.38, -2.193], [-4.659, 2.69, -2.193], [0.0, 0.0, -2.193], [-1.553, 2.69, -2.193], [-3.106, 5.38, -0.294], [-4.659, 2.69, -0.294], [0.0, 0.0, -0.294], [-1.553, 2.69, -0.294], [-4.659, 4.483, 0.294], [0.0, 1.793, 0.294], [-1.553, 4.483, 0.294], [-3.106, 1.793, 0.294], [-4.659, 4.483, 2.193], [0.0, 1.793, 2.193], [-1.553, 4.483, 2.193], [-3.106, 1.793, 2.193], [-3.106, 5.38, 2.781], [-4.659, 2.69, 2.781], [0.0, 0.0, 2.781], [-1.553, 2.69, 2.781], [-3.1, 5.382, 4.688], [-4.664, 2.691, 4.679], [-0.003, 0.003, 4.682], [-1.556, 2.687, 4.682], [-4.66, 4.484, 5.262], [-0.003, 1.795, 5.274], [-1.548, 4.476, 5.274], [-3.113, 1.799, 5.274], [-4.658, 4.483, 7.154], [-0.01, 1.798, 7.18], [-3.122, 1.803, 7.182], [-1.54, 4.471, 7.181], [-3.104, 5.377, 7.72], [-6.195, 0.006, 7.754], [-4.681, 2.708, 7.775], [-1.563, 2.675, 7.784], [-3.083, -0.004, 9.596], [-6.174, 5.38, 9.647], [-4.715, 2.73, 9.693], [-1.596, 2.657, 9.721], [-1.534, 4.486, 10.162], [-3.194, 1.76, 10.237], [-4.611, 4.523, 10.28], [-0.029, 1.762, 10.368], [-4.541, 0.918, 12.365], [-1.518, 4.907, 12.542], [-0.534, 1.549, 12.985], [-3.738, 4.287, 13.063], [-2.799, 2.256, 13.51], [-5.944, 3.584, 13.533], [-0.458, 0.939, 15.309], [-3.578, 4.928, 15.343], [-2.712, 1.59, 15.878], [-5.833, 4.272, 15.882], [-4.97, 2.23, 16.469], [-1.873, 3.628, 16.478], [-2.642, 0.963, 18.178], [-5.76, 4.946, 18.161], [-4.898, 1.603, 18.766], [-1.789, 4.296, 18.766], [-0.932, 2.26, 19.37], [-4.057, 3.651, 19.309], [-4.839, 0.965, 21.09], [-1.772, 4.946, 21.079], [-0.901, 1.63, 21.64], [-4.023, 4.276, 21.553]]}}, {"contact_face": "(010)", "contact_strains_percent": [4.9, -5.8], "area_angstrom2": 66.8, "formula": "Al72As43N72Ni20", "electron_barrier_eV": 1.73, "hole_barrier_eV": 3.88, "interface_energy_J_per_m2": 2.05, "rough_electron_barrier_at_the_opposite_face_eV": 2.79, "k_mesh": [4, 4, 1], "largest_force_eV_per_angstrom": 0.036, "relaxation_settled": true, "thickest_mixed_layer_angstrom": 0.0, "contact_atoms": 63, "contact_atoms_over_3.6_angstrom_from_the_semiconductors": 44, "structure_from_the_learned_potential": {"lattice_angstrom": [[-6.212, 0.0, 0.0], [3.106, -10.759, 0.0], [0.26, 0.512, 38.511]], "species": ["As", "As", "As", "As", "As", "As", "As", "Ni", "Ni", "Ni", "Ni", "As", "As", "As", "As", "N", "N", "N", "N", "N", "N", "N", "N", "Al", "Al", "Al", "Al", "Al", "Al", "Al", "Al", "N", "N", "N", "N", "N", "N", "N", "N", "Al", "Al", "Al", "Al", "Al", "Al", "Al", "Al", "N", "N", "N", "N", "N", "N", "N", "N", "Al", "Al", "Al", "Al", "Al", "Al", "Al", "Al", "N", "N", "N", "N", "N", "N", "N", "N", "Al", "Al", "Al", "Al", "Al", "Al", "Al", "Al", "N", "N", "N", "N", "N", "N", "N", "N", "Al", "Al", "Al", "Al", "Al", "Al", "Al", "Al", "N", "N", "N", "N", "N", "N", "N", "N", "Al", "Al", "Al", "Al", "Al", "Al", "Al", "Al", "N", "N", "N", "N", "N", "N", "N", "N", "Al", "Al", "Al", "Al", "Al", "Al", "Al", "Al", "N", "N", "N", "N", "N", "N", "N", "N", "Al", "Al", "Al", "Al", "Al", "Al", "Al", "Al", "N", "N", "N", "N", "N", "N", "N", "N", "Al", "Al", "Al", "Al", "Al", "Al", "Al", "Al", "As", "As", "As", "As", "As", "As", "As", "As", "Ni", "Ni", "Ni", "Ni", "As", "As", "As", "As", "As", "As", "As", "As", "Ni", "Ni", "Ni", "Ni", "As", "As", "As", "As", "As", "As", "As", "As", "Ni", "Ni", "Ni", "Ni", "As", "As", "As", "As", "As", "As", "As", "As", "Ni", "Ni", "Ni", "Ni"], "cartesian_positions_angstrom": [[0.493, -3.526, -14.644], [-1.586, -0.754, -14.611], [-0.809, -8.769, -14.587], [-3.477, -6.169, -14.554], [-2.83, -3.619, -13.246], [-4.72, -0.94, -13.221], [-3.086, -8.943, -13.092], [-0.691, -0.285, -12.434], [-5.0, -3.115, -12.39], [-3.588, -5.579, -12.277], [-0.916, -8.364, -12.272], [0.181, -5.27, -12.116], [1.349, -7.632, -12.035], [0.139, -10.466, -12.026], [-1.083, -2.52, -11.988], [-0.062, -0.022, -10.341], [-1.499, -8.086, -10.329], [-4.672, -2.725, -10.32], [-3.125, -5.396, -10.3], [0.006, -5.377, -10.199], [1.559, -8.041, -10.188], [-0.024, -10.762, -10.172], [-1.524, -2.696, -10.171], [-3.048, -8.997, -9.753], [-1.594, -6.307, -9.742], [-4.735, -0.94, -9.74], [-3.142, -3.62, -9.727], [-1.539, -0.872, -9.604], [-0.027, -8.933, -9.6], [0.055, -3.587, -9.59], [1.599, -6.236, -9.586], [-3.098, -8.969, -7.825], [-1.555, -6.279, -7.812], [-4.672, -0.903, -7.816], [-3.103, -3.585, -7.804], [-1.562, -0.896, -7.744], [0.005, -8.965, -7.742], [0.004, -3.594, -7.734], [1.554, -6.273, -7.731], [-3.102, -10.753, -7.18], [-1.562, -8.063, -7.179], [-3.092, -5.372, -7.173], [-4.647, -2.687, -7.172], [-3.127, -0.008, -7.166], [1.571, -8.079, -7.163], [-1.561, -2.696, -7.161], [-0.013, -5.393, -7.154], [-1.557, -8.068, -5.283], [-3.102, -5.377, -5.279], [-4.655, -2.689, -5.279], [1.559, -8.075, -5.274], [-0.004, -5.385, -5.268], [-1.555, -2.692, -5.273], [-3.113, -0.004, -5.276], [0.002, 0.001, -5.284], [-3.103, -8.968, -4.673], [1.556, -6.278, -4.679], [0.001, -3.588, -4.678], [-0.002, -8.966, -4.681], [-1.556, -6.278, -4.672], [-3.106, -3.587, -4.673], [-4.662, -0.898, -4.674], [-1.554, -0.896, -4.681], [-3.106, -8.966, -2.781], [1.553, -6.276, -2.781], [0.0, -3.586, -2.781], [0.0, -8.966, -2.781], [-1.553, -6.276, -2.781], [-3.106, -3.586, -2.781], [-4.659, -0.897, -2.781], [-1.553, -0.897, -2.781], [-1.553, -8.069, -2.193], [-3.106, -5.38, -2.193], [-4.659, -2.69, -2.193], [1.553, -8.069, -2.193], [0.0, -5.38, -2.193], [-1.553, -2.69, -2.193], [-3.106, 0.0, -2.193], [0.0, 0.0, -2.193], [-1.553, -8.069, -0.294], [-3.106, -5.38, -0.294], [-4.659, -2.69, -0.294], [1.553, -8.069, -0.294], [0.0, -5.38, -0.294], [-1.553, -2.69, -0.294], [-3.106, 0.0, -0.294], [0.0, 0.0, -0.294], [-3.106, -8.966, 0.294], [1.553, -6.276, 0.294], [0.0, -3.586, 0.294], [0.0, -8.966, 0.294], [-1.553, -6.276, 0.294], [-3.106, -3.586, 0.294], [-4.659, -0.897, 0.294], [-1.553, -0.897, 0.294], [-3.106, -8.966, 2.193], [1.553, -6.276, 2.193], [0.0, -3.586, 2.193], [0.0, -8.966, 2.193], [-1.553, -6.276, 2.193], [-3.106, -3.586, 2.193], [-4.659, -0.897, 2.193], [-1.553, -0.897, 2.193], [-1.553, -8.069, 2.781], [-3.106, -5.38, 2.781], [-4.659, -2.69, 2.781], [1.553, -8.069, 2.781], [0.0, -5.38, 2.781], [-1.553, -2.69, 2.781], [-3.106, 0.0, 2.781], [0.0, 0.0, 2.781], [-1.558, -8.067, 4.697], [-3.112, -5.381, 4.695], [-4.654, -2.693, 4.693], [1.55, -8.067, 4.695], [-0.004, -5.381, 4.7], [-1.547, -2.692, 4.699], [-3.102, 0.001, 4.696], [0.003, 0.001, 4.692], [-3.112, -8.966, 5.257], [1.549, -6.276, 5.264], [0.008, -3.588, 5.26], [-0.004, -8.962, 5.254], [-1.562, -6.273, 5.259], [-3.102, -3.59, 5.256], [-4.656, -0.898, 5.249], [-1.547, -0.896, 5.255], [-4.648, -0.9, 7.165], [-0.012, -8.955, 7.175], [-1.537, -0.897, 7.18], [-3.091, -3.593, 7.182], [-3.119, -8.965, 7.181], [-1.576, -6.268, 7.189], [0.024, -3.589, 7.19], [1.541, -6.275, 7.196], [0.007, -10.755, 7.701], [-1.534, -2.695, 7.712], [-3.084, -10.759, 7.723], [-1.571, -8.063, 7.719], [-4.63, -2.684, 7.73], [1.539, -8.07, 7.737], [-0.019, -5.384, 7.731], [-3.127, -5.375, 7.748], [0.027, -10.75, 9.616], [-1.5, -2.701, 9.645], [-6.159, -0.006, 9.662], [-1.596, -8.051, 9.658], [-4.586, -2.685, 9.674], [-0.064, -5.39, 9.675], [1.516, -8.077, 9.681], [-3.167, -5.37, 9.729], [-1.518, -0.889, 10.133], [0.065, -3.587, 10.178], [-0.048, -8.973, 10.184], [-3.138, -8.976, 10.22], [-4.599, -0.894, 10.238], [-3.037, -3.575, 10.245], [1.471, -6.297, 10.258], [-1.623, -6.283, 10.212], [-1.68, -1.058, 12.57], [0.414, -3.803, 12.642], [-0.638, -9.168, 12.644], [-3.064, -8.934, 12.723], [-4.115, -0.824, 12.754], [1.055, -6.236, 12.758], [-2.063, -3.485, 12.886], [-2.687, -6.509, 12.935], [-4.794, -2.514, 14.4], [2.439, -10.646, 14.363], [0.19, -7.864, 14.373], [-2.44, -3.32, 15.193], [-0.577, -1.938, 15.316], [-4.372, -4.54, 15.385], [-1.748, -6.988, 15.293], [0.572, -9.82, 15.418], [-1.356, -4.849, 16.541], [-3.781, -1.929, 16.49], [1.12, -7.383, 16.49], [-2.804, -9.995, 16.447], [0.891, -5.116, 17.376], [-1.411, -2.423, 17.384], [-2.863, -7.816, 17.272], [-0.527, -10.513, 17.312], [-3.059, -5.648, 18.143], [-5.387, -2.932, 18.098], [-0.596, -8.308, 18.068], [-1.332, -0.229, 18.063], [0.052, -5.646, 19.506], [-2.289, -2.949, 19.498], [-3.706, -8.319, 19.461], [-4.494, -0.24, 19.475], [-2.196, -5.145, 20.28], [-4.552, -2.436, 20.244], [0.238, -7.848, 20.246], [2.557, -10.529, 20.241], [-2.03, -7.35, 20.995], [-4.458, -4.651, 20.948], [0.287, -10.04, 21.007], [-0.64, -1.982, 21.032], [-1.393, -4.717, 22.499], [-3.749, -1.953, 22.4], [1.15, -7.333, 22.417], [-2.783, -10.031, 22.376], [0.909, -5.143, 23.022], [-1.52, -2.478, 23.197], [-2.812, -7.85, 23.146], [-0.53, -10.521, 23.18]]}, "structure_relaxed_in_r2scan": {"lattice_angstrom": [[-6.212, 0.0, 0.0], [3.106, -10.759, 0.0], [0.272, 0.502, 38.509]], "species": ["As", "As", "As", "As", "As", "As", "As", "Ni", "Ni", "Ni", "Ni", "As", "As", "As", "As", "N", "N", "N", "N", "N", "N", "N", "N", "Al", "Al", "Al", "Al", "Al", "Al", "Al", "Al", "N", "N", "N", "N", "N", "N", "N", "N", "Al", "Al", "Al", "Al", "Al", "Al", "Al", "Al", "N", "N", "N", "N", "N", "N", "N", "N", "Al", "Al", "Al", "Al", "Al", "Al", "Al", "Al", "N", "N", "N", "N", "N", "N", "N", "N", "Al", "Al", "Al", "Al", "Al", "Al", "Al", "Al", "N", "N", "N", "N", "N", "N", "N", "N", "Al", "Al", "Al", "Al", "Al", "Al", "Al", "Al", "N", "N", "N", "N", "N", "N", "N", "N", "Al", "Al", "Al", "Al", "Al", "Al", "Al", "Al", "N", "N", "N", "N", "N", "N", "N", "N", "Al", "Al", "Al", "Al", "Al", "Al", "Al", "Al", "N", "N", "N", "N", "N", "N", "N", "N", "Al", "Al", "Al", "Al", "Al", "Al", "Al", "Al", "N", "N", "N", "N", "N", "N", "N", "N", "Al", "Al", "Al", "Al", "Al", "Al", "Al", "Al", "As", "As", "As", "As", "As", "As", "As", "As", "Ni", "Ni", "Ni", "Ni", "As", "As", "As", "As", "As", "As", "As", "As", "Ni", "Ni", "Ni", "Ni", "As", "As", "As", "As", "As", "As", "As", "As", "Ni", "Ni", "Ni", "Ni", "As", "As", "As", "As", "As", "As", "As", "As", "Ni", "Ni", "Ni", "Ni"], "cartesian_positions_angstrom": [[0.483, -3.543, -14.604], [-1.578, -0.739, -14.595], [-0.8, -8.707, -14.603], [-3.475, -6.178, -14.52], [-2.794, -3.656, -13.21], [-4.677, -0.921, -13.184], [-3.073, -8.911, -13.072], [-0.664, -0.275, -12.382], [-4.994, -3.114, -12.355], [-3.629, -5.576, -12.254], [-0.928, -8.312, -12.268], [0.156, -5.328, -12.116], [1.347, -7.618, -12.039], [0.14, -10.429, -12.028], [-1.091, -2.518, -11.997], [-0.063, -0.016, -10.304], [-1.5, -8.083, -10.285], [-4.674, -2.722, -10.279], [-3.117, -5.393, -10.244], [0.003, -5.38, -10.165], [1.556, -8.032, -10.172], [-0.024, -10.756, -10.148], [-1.523, -2.691, -10.154], [-3.052, -8.989, -9.761], [-1.591, -6.303, -9.728], [-4.732, -0.935, -9.743], [-3.136, -3.617, -9.727], [-1.545, -0.872, -9.611], [-0.022, -8.932, -9.601], [0.05, -3.592, -9.596], [1.596, -6.232, -9.585], [-3.1, -8.969, -7.806], [-1.554, -6.281, -7.778], [-4.674, -0.901, -7.796], [-3.103, -3.582, -7.782], [-1.562, -0.897, -7.731], [0.007, -8.965, -7.725], [0.003, -3.594, -7.719], [1.554, -6.275, -7.711], [-3.104, -10.753, -7.187], [-1.561, -8.064, -7.183], [-3.092, -5.37, -7.179], [-4.649, -2.685, -7.179], [-3.126, -0.008, -7.172], [1.572, -8.077, -7.165], [-1.56, -2.695, -7.166], [-0.012, -5.392, -7.156], [-1.557, -8.068, -5.273], [-3.102, -5.375, -5.269], [-4.656, -2.687, -5.27], [1.56, -8.074, -5.264], [-0.004, -5.383, -5.258], [-1.555, -2.69, -5.264], [-3.114, -0.002, -5.269], [0.001, 0.003, -5.276], [-3.103, -8.968, -4.681], [1.556, -6.276, -4.688], [0.001, -3.586, -4.687], [-0.002, -8.966, -4.69], [-1.556, -6.277, -4.682], [-3.106, -3.586, -4.682], [-4.663, -0.897, -4.683], [-1.555, -0.895, -4.69], [-3.106, -8.966, -2.781], [1.553, -6.276, -2.781], [0.0, -3.586, -2.781], [0.0, -8.966, -2.781], [-1.553, -6.276, -2.781], [-3.106, -3.586, -2.781], [-4.659, -0.897, -2.781], [-1.553, -0.897, -2.781], [-1.553, -8.069, -2.193], [-3.106, -5.38, -2.193], [-4.659, -2.69, -2.193], [1.553, -8.069, -2.193], [0.0, -5.38, -2.193], [-1.553, -2.69, -2.193], [-3.106, 0.0, -2.193], [0.0, 0.0, -2.193], [-1.553, -8.069, -0.294], [-3.106, -5.38, -0.294], [-4.659, -2.69, -0.294], [1.553, -8.069, -0.294], [0.0, -5.38, -0.294], [-1.553, -2.69, -0.294], [-3.106, 0.0, -0.294], [0.0, 0.0, -0.294], [-3.106, -8.966, 0.294], [1.553, -6.276, 0.294], [0.0, -3.586, 0.294], [0.0, -8.966, 0.294], [-1.553, -6.276, 0.294], [-3.106, -3.586, 0.294], [-4.659, -0.897, 0.294], [-1.553, -0.897, 0.294], [-3.106, -8.966, 2.193], [1.553, -6.276, 2.193], [0.0, -3.586, 2.193], [0.0, -8.966, 2.193], [-1.553, -6.276, 2.193], [-3.106, -3.586, 2.193], [-4.659, -0.897, 2.193], [-1.553, -0.897, 2.193], [-1.553, -8.069, 2.781], [-3.106, -5.38, 2.781], [-4.659, -2.69, 2.781], [1.553, -8.069, 2.781], [0.0, -5.38, 2.781], [-1.553, -2.69, 2.781], [-3.106, 0.0, 2.781], [0.0, 0.0, 2.781], [-1.56, -8.065, 4.685], [-3.115, -5.379, 4.684], [-4.655, -2.691, 4.683], [1.549, -8.065, 4.685], [-0.006, -5.379, 4.689], [-1.548, -2.691, 4.688], [-3.102, 0.003, 4.685], [0.002, 0.003, 4.682], [-3.113, -8.964, 5.267], [1.546, -6.274, 5.277], [0.008, -3.588, 5.272], [-0.005, -8.959, 5.263], [-1.565, -6.271, 5.27], [-3.103, -3.589, 5.267], [-4.657, -0.898, 5.258], [-1.547, -0.896, 5.264], [-4.65, -0.9, 7.156], [-0.016, -8.954, 7.165], [-1.539, -0.896, 7.17], [-3.093, -3.591, 7.172], [-3.123, -8.965, 7.172], [-1.584, -6.266, 7.176], [0.022, -3.59, 7.182], [1.534, -6.274, 7.189], [0.004, -10.752, 7.725], [-1.537, -2.695, 7.741], [-3.084, -10.758, 7.749], [-1.575, -8.058, 7.747], [-4.631, -2.684, 7.759], [1.536, -8.068, 7.766], [-0.03, -5.386, 7.768], [-3.133, -5.373, 7.785], [0.024, -10.747, 9.61], [-1.505, -2.696, 9.641], [-6.161, -0.005, 9.658], [-1.6, -8.056, 9.646], [-4.588, -2.683, 9.672], [-0.082, -5.394, 9.677], [1.515, -8.077, 9.68], [-3.179, -5.367, 9.719], [-1.523, -0.886, 10.167], [0.06, -3.591, 10.222], [-0.054, -8.971, 10.219], [-3.136, -8.974, 10.26], [-4.597, -0.893, 10.277], [-3.036, -3.578, 10.294], [1.459, -6.294, 10.307], [-1.642, -6.296, 10.298], [-1.66, -1.054, 12.599], [0.435, -3.804, 12.666], [-0.644, -9.167, 12.666], [-3.074, -8.938, 12.75], [-4.106, -0.842, 12.789], [1.046, -6.238, 12.808], [-2.055, -3.478, 12.906], [-2.661, -6.506, 12.885], [-4.773, -2.514, 14.422], [2.448, -10.621, 14.396], [0.201, -7.863, 14.393], [-2.44, -3.321, 15.2], [-0.582, -1.942, 15.346], [-4.359, -4.594, 15.345], [-1.745, -7.025, 15.342], [0.521, -9.86, 15.405], [-1.351, -4.877, 16.511], [-3.787, -1.929, 16.504], [1.104, -7.417, 16.515], [-2.807, -9.98, 16.477], [0.916, -5.133, 17.374], [-1.409, -2.422, 17.425], [-2.862, -7.815, 17.318], [-0.521, -10.518, 17.351], [-3.04, -5.632, 18.137], [-5.363, -2.956, 18.096], [-0.575, -8.315, 18.085], [-1.311, -0.232, 18.064], [0.057, -5.638, 19.511], [-2.313, -2.935, 19.525], [-3.695, -8.315, 19.496], [-4.486, -0.23, 19.507], [-2.19, -5.14, 20.29], [-4.56, -2.434, 20.27], [0.274, -7.851, 20.272], [2.575, -10.536, 20.27], [-1.985, -7.351, 20.992], [-4.446, -4.661, 20.972], [0.303, -10.062, 21.021], [-0.649, -1.997, 21.053], [-1.379, -4.744, 22.536], [-3.763, -1.978, 22.465], [1.2, -7.338, 22.423], [-2.751, -10.048, 22.404], [0.929, -5.159, 23.052], [-1.512, -2.485, 23.238], [-2.774, -7.853, 23.142], [-0.505, -10.514, 23.212]]}}, {"contact_face": "(001)", "contact_strains_percent": [-1.9, -6.8], "area_angstrom2": 50.1, "formula": "Al54As27N54Ni14", "electron_barrier_eV": 2.34, "hole_barrier_eV": 3.26, "interface_energy_J_per_m2": 2.15, "rough_electron_barrier_at_the_opposite_face_eV": 3.02, "k_mesh": [6, 4, 1], "largest_force_eV_per_angstrom": 0.055, "relaxation_settled": true, "thickest_mixed_layer_angstrom": 0.0, "contact_atoms": 41, "contact_atoms_over_3.6_angstrom_from_the_semiconductors": 28, "structure_from_the_learned_potential": {"lattice_angstrom": [[0.0, 5.38, 0.0], [-9.318, 0.0, 0.0], [2.073, -0.975, 35.725]], "species": ["As", "As", "As", "Ni", "Ni", "As", "As", "As", "As", "Ni", "Ni", "N", "N", "N", "N", "N", "N", "Al", "Al", "Al", "Al", "Al", "Al", "N", "N", "N", "N", "N", "N", "Al", "Al", "Al", "Al", "Al", "Al", "N", "N", "N", "N", "N", "N", "Al", "Al", "Al", "Al", "Al", "Al", "N", "N", "N", "N", "N", "N", "Al", "Al", "Al", "Al", "Al", "Al", "N", "N", "N", "N", "N", "N", "Al", "Al", "Al", "Al", "Al", "Al", "N", "N", "N", "N", "N", "N", "Al", "Al", "Al", "Al", "Al", "Al", "N", "N", "N", "N", "N", "N", "Al", "Al", "Al", "Al", "Al", "Al", "N", "N", "N", "N", "N", "N", "Al", "Al", "Al", "Al", "Al", "Al", "N", "N", "N", "N", "N", "N", "Al", "Al", "Al", "Al", "Al", "Al", "As", "As", "As", "As", "Ni", "Ni", "Ni", "Ni", "As", "As", "As", "As", "Ni", "Ni", "As", "As", "As", "As", "As", "As", "As", "As", "Ni", "Ni", "Ni", "Ni", "As", "As", "As", "As"], "cartesian_positions_angstrom": [[-5.955, 3.398, -13.788], [-3.312, 1.982, -13.782], [-1.271, 3.251, -13.761], [-2.166, 5.36, -13.738], [-7.106, 0.025, -13.732], [-7.998, 2.143, -13.749], [-9.31, 5.402, -12.254], [-3.564, 4.742, -12.055], [-5.695, 0.593, -12.048], [-4.634, 2.675, -12.0], [-9.291, 2.736, -11.946], [-1.482, 2.672, -10.306], [-7.842, 2.684, -10.291], [-0.005, 5.377, -10.287], [-3.129, 5.312, -10.261], [-6.182, 0.05, -10.25], [-4.67, 2.695, -10.089], [-3.051, 1.807, -9.744], [-7.765, 4.444, -9.74], [-1.537, 4.409, -9.696], [-6.286, 1.864, -9.644], [-0.005, 1.793, -9.617], [-4.683, 4.469, -9.55], [-7.758, 4.492, -7.819], [-3.087, 1.777, -7.811], [-1.549, 4.48, -7.798], [-6.235, 1.799, -7.752], [-9.317, 1.775, -7.741], [-4.665, 4.499, -7.708], [-4.651, 2.671, -7.188], [-1.555, 2.682, -7.182], [-9.314, 5.368, -7.17], [-7.774, 2.701, -7.169], [-3.089, 0.007, -7.162], [-6.231, 0.013, -7.15], [-6.22, 5.38, -5.265], [-7.768, 2.697, -5.274], [-3.099, 5.38, -5.272], [-4.655, 2.682, -5.285], [0.001, -0.008, -5.279], [-1.556, 2.69, -5.282], [-7.768, 4.482, -4.668], [-0.002, 1.792, -4.684], [-4.658, 4.479, -4.685], [-6.213, 1.797, -4.679], [-1.552, 4.479, -4.675], [-3.105, 1.793, -4.676], [-7.765, 4.483, -2.781], [0.0, 1.793, -2.781], [-4.659, 4.483, -2.781], [-6.212, 1.793, -2.781], [-1.553, 4.483, -2.781], [-3.106, 1.793, -2.781], [-6.212, 5.38, -2.193], [-7.765, 2.69, -2.193], [-3.106, 5.38, -2.193], [-4.659, 2.69, -2.193], [0.0, 0.0, -2.193], [-1.553, 2.69, -2.193], [-6.212, 5.38, -0.294], [-7.765, 2.69, -0.294], [-3.106, 5.38, -0.294], [-4.659, 2.69, -0.294], [0.0, 0.0, -0.294], [-1.553, 2.69, -0.294], [-7.765, 4.483, 0.294], [0.0, 1.793, 0.294], [-4.659, 4.483, 0.294], [-6.212, 1.793, 0.294], [-1.553, 4.483, 0.294], [-3.106, 1.793, 0.294], [-7.765, 4.483, 2.193], [0.0, 1.793, 2.193], [-4.659, 4.483, 2.193], [-6.212, 1.793, 2.193], [-1.553, 4.483, 2.193], [-3.106, 1.793, 2.193], [-6.212, 5.38, 2.781], [-7.765, 2.69, 2.781], [-3.106, 5.38, 2.781], [-4.659, 2.69, 2.781], [0.0, 0.0, 2.781], [-1.553, 2.69, 2.781], [-6.206, 5.382, 4.692], [-7.757, 2.69, 4.698], [-3.115, 5.376, 4.687], [-4.663, 2.693, 4.684], [0.004, 0.001, 4.698], [-1.556, 2.684, 4.694], [-7.751, 4.486, 5.259], [0.006, 1.799, 5.254], [-4.664, 4.476, 5.278], [-6.2, 1.791, 5.273], [-1.562, 4.485, 5.242], [-3.122, 1.79, 5.254], [-9.306, 1.802, 7.19], [-1.566, 4.487, 7.148], [-3.13, 1.79, 7.16], [-7.744, 4.491, 7.18], [-6.196, 1.793, 7.196], [-4.666, 4.468, 7.201], [-0.003, -0.017, 7.673], [-1.584, 2.689, 7.675], [-7.733, 2.702, 7.722], [-3.119, 5.384, 7.739], [-6.196, 0.011, 7.783], [-4.654, 2.684, 7.81], [-0.021, -0.006, 9.597], [-1.569, 2.674, 9.582], [-3.102, 5.376, 9.642], [-7.768, 2.71, 9.682], [-6.212, 0.023, 9.722], [-4.652, 2.675, 9.766], [-1.557, 4.46, 10.153], [-9.334, 1.788, 9.95], [-7.791, 4.514, 10.227], [-4.658, 4.489, 10.325], [-3.073, 1.77, 10.352], [-6.237, 1.815, 10.385], [-1.654, 3.807, 12.557], [-3.672, 5.2, 12.635], [-8.101, 5.024, 12.639], [-6.131, 3.614, 12.672], [-7.159, 1.664, 12.841], [-2.6, 1.773, 12.806], [-0.244, 4.409, 14.464], [-4.876, 4.407, 14.559], [-8.558, 2.372, 14.552], [-5.866, 1.049, 14.623], [-1.244, 1.064, 14.556], [-3.868, 2.396, 14.618], [-7.232, 1.718, 16.404], [-2.545, 1.716, 16.422], [-3.565, 5.069, 16.398], [-8.254, 5.065, 16.36], [-6.208, 3.747, 16.394], [-1.528, 3.748, 16.362], [-5.894, 1.055, 18.239], [-1.242, 1.052, 18.256], [-3.872, 2.381, 18.251], [-8.548, 2.378, 18.246], [-4.882, 4.407, 18.254], [-0.235, 4.406, 18.237], [-7.22, 1.716, 20.077], [-2.559, 1.717, 20.098], [-3.59, 5.068, 20.14], [-8.222, 5.064, 20.082], [-6.214, 3.748, 20.091], [-1.529, 3.747, 20.129]]}, "structure_relaxed_in_r2scan": {"lattice_angstrom": [[0.0, 5.38, 0.0], [-9.318, 0.0, 0.0], [2.076, -0.98, 35.709]], "species": ["As", "As", "As", "Ni", "Ni", "As", "As", "As", "As", "Ni", "Ni", "N", "N", "N", "N", "N", "N", "Al", "Al", "Al", "Al", "Al", "Al", "N", "N", "N", "N", "N", "N", "Al", "Al", "Al", "Al", "Al", "Al", "N", "N", "N", "N", "N", "N", "Al", "Al", "Al", "Al", "Al", "Al", "N", "N", "N", "N", "N", "N", "Al", "Al", "Al", "Al", "Al", "Al", "N", "N", "N", "N", "N", "N", "Al", "Al", "Al", "Al", "Al", "Al", "N", "N", "N", "N", "N", "N", "Al", "Al", "Al", "Al", "Al", "Al", "N", "N", "N", "N", "N", "N", "Al", "Al", "Al", "Al", "Al", "Al", "N", "N", "N", "N", "N", "N", "Al", "Al", "Al", "Al", "Al", "Al", "N", "N", "N", "N", "N", "N", "Al", "Al", "Al", "Al", "Al", "Al", "As", "As", "As", "As", "Ni", "Ni", "Ni", "Ni", "As", "As", "As", "As", "Ni", "Ni", "As", "As", "As", "As", "As", "As", "As", "As", "Ni", "Ni", "Ni", "Ni", "As", "As", "As", "As"], "cartesian_positions_angstrom": [[-5.982, 3.401, -13.767], [-3.298, 2.003, -13.758], [-1.256, 3.285, -13.78], [-2.169, 5.38, -13.752], [-7.122, 0.024, -13.737], [-8.021, 2.132, -13.768], [-9.324, 5.446, -12.254], [-3.561, 4.753, -12.056], [-5.704, 0.6, -12.044], [-4.651, 2.691, -11.982], [-9.294, 2.738, -11.965], [-1.483, 2.672, -10.272], [-7.837, 2.686, -10.254], [-0.006, 5.381, -10.264], [-3.127, 5.311, -10.25], [-6.177, 0.056, -10.235], [-4.669, 2.698, -10.054], [-3.051, 1.808, -9.741], [-7.764, 4.45, -9.744], [-1.534, 4.412, -9.69], [-6.28, 1.865, -9.637], [-0.003, 1.793, -9.616], [-4.677, 4.472, -9.551], [-7.757, 4.494, -7.803], [-3.088, 1.775, -7.791], [-1.549, 4.482, -7.778], [-6.233, 1.798, -7.734], [-9.317, 1.776, -7.723], [-4.665, 4.501, -7.694], [-4.651, 2.672, -7.193], [-1.555, 2.681, -7.185], [-9.312, 5.369, -7.171], [-7.773, 2.702, -7.174], [-3.089, 0.008, -7.16], [-6.231, 0.014, -7.149], [-6.219, 5.38, -5.256], [-7.768, 2.698, -5.268], [-3.099, 5.38, -5.263], [-4.654, 2.683, -5.278], [0.002, -0.007, -5.269], [-1.556, 2.691, -5.275], [-7.767, 4.483, -4.673], [-0.001, 1.793, -4.691], [-4.658, 4.479, -4.691], [-6.212, 1.798, -4.686], [-1.551, 4.479, -4.681], [-3.105, 1.794, -4.682], [-7.765, 4.483, -2.781], [0.0, 1.793, -2.781], [-4.659, 4.483, -2.781], [-6.212, 1.793, -2.781], [-1.553, 4.483, -2.781], [-3.106, 1.793, -2.781], [-6.212, 5.38, -2.193], [-7.765, 2.69, -2.193], [-3.106, 5.38, -2.193], [-4.659, 2.69, -2.193], [0.0, 0.0, -2.193], [-1.553, 2.69, -2.193], [-6.212, 5.38, -0.294], [-7.765, 2.69, -0.294], [-3.106, 5.38, -0.294], [-4.659, 2.69, -0.294], [0.0, 0.0, -0.294], [-1.553, 2.69, -0.294], [-7.765, 4.483, 0.294], [0.0, 1.793, 0.294], [-4.659, 4.483, 0.294], [-6.212, 1.793, 0.294], [-1.553, 4.483, 0.294], [-3.106, 1.793, 0.294], [-7.765, 4.483, 2.193], [0.0, 1.793, 2.193], [-4.659, 4.483, 2.193], [-6.212, 1.793, 2.193], [-1.553, 4.483, 2.193], [-3.106, 1.793, 2.193], [-6.212, 5.38, 2.781], [-7.765, 2.69, 2.781], [-3.106, 5.38, 2.781], [-4.659, 2.69, 2.781], [0.0, 0.0, 2.781], [-1.553, 2.69, 2.781], [-6.208, 5.383, 4.688], [-7.757, 2.691, 4.686], [-3.114, 5.377, 4.681], [-4.662, 2.692, 4.68], [0.005, -0.001, 4.686], [-1.555, 2.685, 4.682], [-7.753, 4.484, 5.271], [0.007, 1.797, 5.256], [-4.663, 4.476, 5.285], [-6.203, 1.793, 5.283], [-1.559, 4.484, 5.25], [-3.118, 1.791, 5.264], [-9.304, 1.8, 7.16], [-1.561, 4.483, 7.142], [-3.123, 1.79, 7.16], [-7.75, 4.487, 7.18], [-6.201, 1.795, 7.194], [-4.666, 4.47, 7.195], [-0.006, -0.005, 7.7], [-1.567, 2.683, 7.701], [-7.748, 2.695, 7.757], [-3.112, 5.38, 7.754], [-6.2, 0.01, 7.801], [-4.653, 2.682, 7.825], [-0.024, 0.007, 9.595], [-1.551, 2.671, 9.584], [-3.1, 5.368, 9.638], [-7.774, 2.707, 9.688], [-6.211, 0.018, 9.718], [-4.649, 2.671, 9.757], [-1.551, 4.458, 10.179], [-9.331, 1.785, 10.093], [-7.798, 4.516, 10.242], [-4.652, 4.487, 10.331], [-3.064, 1.767, 10.351], [-6.234, 1.808, 10.408], [-1.661, 3.81, 12.577], [-3.717, 5.185, 12.667], [-8.139, 5.044, 12.623], [-6.138, 3.62, 12.741], [-7.17, 1.668, 12.862], [-2.601, 1.76, 12.823], [-0.26, 4.426, 14.489], [-4.878, 4.399, 14.599], [-8.568, 2.399, 14.547], [-5.861, 1.043, 14.635], [-1.252, 1.074, 14.581], [-3.868, 2.388, 14.643], [-7.248, 1.719, 16.401], [-2.538, 1.723, 16.444], [-3.555, 5.084, 16.412], [-8.26, 5.071, 16.373], [-6.231, 3.74, 16.402], [-1.535, 3.748, 16.381], [-5.893, 1.057, 18.228], [-1.249, 1.048, 18.271], [-3.876, 2.399, 18.257], [-8.555, 2.378, 18.239], [-4.89, 4.416, 18.245], [-0.24, 4.405, 18.23], [-7.222, 1.72, 20.052], [-2.566, 1.72, 20.107], [-3.595, 5.075, 20.118], [-8.227, 5.073, 20.059], [-6.217, 3.745, 20.07], [-1.542, 3.749, 20.104]]}}], "notes_on_the_results": {"notes": ["the search could add or remove atoms at the chemical potentials given, as if from a reservoir, and the interface energy includes what that gained; had the two crystals been their only source, with pure elements left over, the same cells would give 2.07 J/m², or less if those elements reacted in turn"]}, "run_times": ["structure search with the learned potential PET-MAD, 3 runs (101 to 207 atoms): 672 to 1,272 s each on 16 vCPUs (AMD EPYC).", "r²SCAN relaxation in our DFT code, 3 runs (101 to 207 atoms): 141 to 467 s each on 16 vCPUs (AMD EPYC, Intel Xeon).", "r²SCAN single point in our DFT code (101 atoms): 474 s on 16 vCPUs (Intel Xeon).", "r²SCAN single point in our DFT code, 2 runs (149 to 207 atoms): 161 to 290 s each on 16 vCPUs (AMD EPYC)."]}